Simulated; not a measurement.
{"formula": "BaPtF6", "space_group": "R-3", "property": "large polarons", "method": {"name": "r²SCAN, by Fröhlich's model and Feynman's solution of it, from the band masses, the Born charges and the vibrations at Γ", "program": "dft", "known_error": "In our tests on six simple semiconductors and halides, the electrons' coupling lay within 20% of the value that follows from measurements in five (listed by Devreese, arXiv:cond-mat/0004497) and was half of it in CuCl (whose measured phonon we took from memory), and holes, edges of d or f bands and compounds of Pb, Bi or Po weren't tested."}, "notes": ["Spin–orbit coupling is left out. Where an edge is made of the levels of Pt, other than s levels, it can change that carrier's mass severalfold, and the other values change with the mass.", "Masses are in electron masses, at the polar phonons' energy from each band edge, and α is the Fröhlich coupling. The model leaves out short-range forces, which can trap a carrier whatever its α.", "Here k is in the reciprocal vectors of the cell that is given.", "The remaining notes are on the crystal's structure and ground state.", "In our tests on compounds of Rh, Ir, Pd, Pt or Au with oxygen or a halogen, the gap in r²SCAN was typically 30 to 50% narrower than HSE06's, which may itself be too wide.", "With spin–orbit coupling a gap in r²SCAN is usually too narrow, so it needn't be nearer the real one than the gap without."], "caution": "Some of these results are doubtful; see the notes after them.", "values": {"electron_frohlich_coupling": null, "electron_polaron_binding_meV": null, "electron_polaron_mass_m_e": null, "hole_frohlich_coupling": 16.7, "hole_polaron_binding_meV": null, "hole_polaron_mass_m_e": null, "mean_longitudinal_polar_phonon_meV": 29}, "structure": {"cell": {"a": 7.376, "c": 7.245}, "sites": [["Ba", "3a", 0, 0, 0], ["Pt", "3b", 0, 0, 0.5], ["F", "18f", 0.0651, 0.231, 0.6673]], "relaxed_in": "r²SCAN", "starting_structure": "a calculated one, made by putting other elements into a structure from the Materials Project or the Crystallography Open Database and relaxing it with the learned potential PET-OMat"}, "ground_state": {"method": "r²SCAN", "program": "dft", "energy_above_hull_meV_per_atom": 0, "magnetic_order": "none"}, "notes_on_the_results": {"notes": ["ε∞ is 2.73 and ε₀ is 7.37, and 1/ε∞ − 1/ε₀, as a mean over directions, is 0.230. The longitudinal polar modes that screen most lie between 16 and 76 meV. One mean stands for them only roughly.", "Electrons, at Γ: the conductivity mass is 3.3, and α uses ⟨√m⟩² = 3.9, over 2 bands. Summed over the polar modes, α is 10.51, and with a mean phonon of 29 meV the length √(ħ/2mω) is 5.8 Å. The polaron is bound by 424 meV, and its mass is 660. The bands' mixing, which is left out, would make the polaron heavier. By direction and band, the masses run from about 1.4 to 27 or more, so one mass stands for them only roughly. The polaron's binding and mass are unsure, since so strongly coupled a carrier may well trap itself and hop, which a large polaron's model doesn't describe. None of these numbers for the electrons counts as a value, since in r²SCAN another valley at a point near k = (0.41, 0.54, 0.12), or a flat stretch of the band, lies within 0.05 eV of their edge, and the model leaves that out.", "Holes, at the zone-boundary point k = (0.5, 0.5, 0): the conductivity mass is 8.3, and α uses ⟨√m⟩² = 10. Summed over the polar modes, α is 16.74, and with a mean phonon of 29 meV the length √(ħ/2mω) is 3.5 Å. The polaron is bound by 960 meV, and its mass is 30000. With the band's anisotropy, the coupling is taken to add to the polaron's mass as α = 21.21 would in a round band. By direction and band, the masses run from about 4.4 to 49 or more, so one mass stands for them only roughly. The polaron's binding and mass count as no value, since so strongly coupled a carrier may well trap itself and hop, which a large polaron's model doesn't describe."]}, "run_times": {"this_property": ["r²SCAN DFPT Γ-point phonons, permittivity and Born charges with their ground state (8 atoms, 100 k-points, further k-points of its own for the field's response): 33 s on 4 vCPUs (Intel Xeon 6975P-C).", "r²SCAN single point with band energies, 4 runs (8 atoms, 100 k-points): from 6 s (bands at 15 k-points) to 20 s (bands at 189 k-points) on 4 vCPUs (Intel Xeon), summing to 45 s.", "Together these used 5.2 vCPU-minutes."]}}